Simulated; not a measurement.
{"formula": "CaTa4O11", "space_group": "P6_322", "property": "the electronic and static permittivities, Born charges and optical vibrations at Γ", "method": {"name": "the dielectric response, starting from the crystal as relaxed in revPBE", "program": "our DFT code", "run_in": "revPBE", "as_run": ["Our DFT code calculated the response to a field and the vibrations at Γ by perturbation theory in revPBE, for the relaxed crystal. The k-mesh may be coarse for the vibrations. It wasn't refined further, since a small error in their forces would change the static permittivity by under 4%."], "by_quantity": ["birefringence: revPBE, of the electrons alone, at long wavelengths; in size", "refractive index: revPBE, of the electrons alone, at long wavelengths"], "in_general": "Perturbation theory gives the electronic permittivity and, except in most magnets, the Born charges. Where it can't take the ground state's functional, another stands in. Harmonic vibrations give the ions' part. Against measurements, r²SCAN's electronic permittivity was typically 5% off (HSE06's 2%), at worst 31% high or 66% low, and the top frequency 3%. Across 120 crystals, r²SCAN's static permittivity was typically 4% off below 20, and 21% above. Our DFT code gives the electrons' response and force constants. A repeat uses VASP. Our own scripts take slopes where runs give only forces or Berry phases, impose symmetry and sum rules, find the modes, and apply Gonze and Lee's formulas."}, "notes": ["Our DFT code calculated the response to a field and the vibrations at Γ by perturbation theory in revPBE, for the relaxed crystal. The k-mesh may be coarse for the vibrations. It wasn't refined further, since a small error in their forces would change the static permittivity by under 4%."], "values": {"electronic_permittivity": 5.14, "static_permittivity": 53.4, "refractive_index": 2.268, "birefringence": 0.054, "lowest_optical_vibration_at_Γ_in_cm⁻¹": 59, "highest_vibration_at_Γ_without_the_longitudinal_shift_in_cm⁻¹": 855, "highest_vibration_at_Γ_with_the_longitudinal_shift_in_cm⁻¹": 863}, "structure": {"cell": {"a": 6.311, "c": 12.404}, "sites": [["Ca", "2c", "1/3", "2/3", 0.25], ["Ta", "2d", "1/3", "2/3", 0.75], ["Ta", "6g", 0.6441, 0, 0], ["O", "4f", "1/3", "2/3", 0.0336], ["O", "6g", 0.2426, 0, 0], ["O", "12i", 0.0558, 0.4338, 0.6556]], "relaxed_in": "revPBE", "starting_structure": "a measured one from the Crystallography Open Database"}, "notes_on_the_results": {"notes": ["Electronic permittivity ε∞, with the ions held: 5.06 in the plane of a and b and 5.31 along c, with a mean of 5.14. Well below the gap and above the vibrations, the mean gives a refractive index of 2.268, and the birefringence is 0.054, with the higher index for a field along c.", "Born charges in e, as means over directions: Ca +2.58, Ta1 +7.66 (principal values +6.36, +6.36 and +10.26), Ta2 +7.20 (principal values +6.08, +7.01 and +8.51), O1 −2.77 (principal values −3.42, −3.42 and −1.48), O2 −2.94 (principal values −5.72, −2.18 and −0.93), O3 −2.91 (principal values −5.76, −1.96 and −1.02).", "Static permittivity, with the ions free and the cell held: 44.2 in the plane of a and b and 71.9 along c, with a mean of 53.4. Of the 48.3 that the ions add to the mean, 11.1 comes from the vibration at 150 cm⁻¹ (kinetic energy 50% Ca, 36% O and 14% Ta), 10.6 from that at 104 cm⁻¹ (55% Ta, 25% Ca and 20% O) and 6.49 from that at 102 cm⁻¹ (53% Ta, 37% Ca and 10% O). The polar vibrations' mean frequency, weighted by what each adds and taken over inverse squares, is 140 cm⁻¹.", "Optical vibrations at Γ, without the longitudinal shift, run from 59 to 855 cm⁻¹, and number 93. The lowest one's kinetic energy is 91% Ta, and the highest one's 100% O. With the field that a long polar wave brings, the highest frequency in any direction is 863 cm⁻¹."]}, "run_times": {"this_calculation": ["Our DFT code, revPBE DFPT Γ-point phonons, permittivity and Born charges with their ground state (32 atoms, 32 k-points, further k-points of its own for the field's response): 89 s on 16 vCPUs (AMD EPYC)."]}}